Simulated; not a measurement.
{"subject": "Diffusion of one Ni adatom on Ti(0001)", "series": ["Adatoms on Ti(0001), in which the adatom changes", "Ni adatoms on metals' close-packed faces, in which the substrate's metal changes"], "substrate": "The cell has Ti₆₄ and one adatom, in 11.60 × 11.60 Å at 60°, and is 22.2 Å high. It was cut from the hcp crystal (a = 2.901 Å in PBEsol, and r²SCAN+rVV10's c/a of 1.580), with close-packed rows along x, and its lowest 32 atoms are held. In PBEsol the slab's moments of over 0.3 μB are all parallel. The clean slab was relaxed in each semilocal method, also from one random shake, which found nothing lower by over 0.02 eV. No other reconstruction was tried, whatever the real face does.", "method": {"PBEsol": "Plane-wave PAW in the DFT code, with a cutoff of 420 eV (the middle of a smooth one), 3 × 3 k-points centred on Γ, Gaussian smearing of 0.15 eV extrapolated to zero, and a dipole correction. Spin is collinear, with a free moment. Each site and saddle is converged to 0.03 eV/Å on DFT's own forces, and each saddle's DFT curvature along its path is negative or nearly zero, unless a doubt says otherwise. Forces had an SCF tolerance of 1e-6 eV an atom, which is looser than the default. Each energy had the default, and the program's search for lower electronic states. In a magnetic slab that search keeps the order of the slab's moments.", "r²SCAN+rVV10": "Converged in the same way at its own lattice constant (+0.9%), with a cutoff of 510 eV. Its points began at PBEsol's, and it had no search of its own for other sites or paths.", "RPBE": "Converged in the same way at its own lattice constant (+2.3%), with a cutoff of 420 eV. Its points began at PBEsol's, and it had no search of its own for other sites or paths.", "search": "The learned potential PET-OMat-S v1.0.0 and then PET-OMAD-S v1.0.0, corrected to this case's 9 PBEsol points, proposed the structures. From 6 unlike places it found 1 site and traced 1 path between sites. Exchange with the surface's atoms isn't covered. Every energy here is DFT's, but which sites a saddle joins, and the stability of each point in other directions, rest on that corrected potential.", "left_out": "The energies have no zero-point or thermal part, and no spin–orbit coupling. The cell is neutral, and the surface has no defects but those named."}, "known_errors": ["Against 87 measured barriers on flat faces, mostly of metals, r²SCAN+rVV10's median error is 26% (0.08 eV), more often too high than too low, which misses our mark of 20%. Between cases that share an adatom or a substrate and differ by over 0.1 eV, it has the right order in 169 of 186 pairs, with a mean error of 47% of the mean difference. The measurements have errors too, and those of different laboratories sometimes differ severalfold. On the 67 that all three have, the median errors are 25% in r²SCAN+rVV10, 26% in PBEsol and 19% in RPBE.", "Against 26 measured adsorption energies of metal atoms, nearly all on metals, r²SCAN+rVV10's median error is 26% (0.53 eV; always guessing the measured median gives 15%), and it binds too strongly in 21. That misses our mark of 10%.", "A harder search from other starts, begun on another potential, was made for 24 random cases of this sort. It changed none of 31 barriers by over 0.03 eV, and 2 more had a value in only one of the searches. Rearranged structures are only met by chance, and it met one over 0.1 eV below the usual search's lowest in 1 of those cases. In one its lowest site was 1.6 eV (20%) higher.", "In 15 random cases on flat metals, two more layers with a finer k-mesh and more vacuum changed barriers by a mean of 0.01 eV (2% of their mean size) and at most 0.03 eV, and adsorption energies by a mean of 0.04 eV (1% or less of their mean size) and at most 0.14 eV. In 1 case the larger cell gave no barrier. In one more the two cells' lowest sites were unlike structures, 2.8 eV apart.", "In 11 random cases on flat metals, a wider cell changed barriers by a mean of 0.01 eV (3% of their mean size) and at most 0.07 eV, and adsorption energies by a mean of 0.04 eV (1% of their mean size) and at most 0.11 eV. In one more the two cells' lowest sites were unlike structures, 1.1 eV apart."], "meanings": "An adsorption energy is from the clean slab and the free atom, and is negative where the atom binds. A barrier for hopping is the highest saddle on the lowest route that was found from the adatom's lowest site to a copy of it, less that site's energy. A structure counts as rearranged, and not as a site, if an atom of the slab has left its place, or if the adatom lies over 2 Å below where it would touch the slab from above (by covalent radii).", "doubts": ["Some of these results are doubtful; see the notes after them."], "energies_eV": {"barrier for hopping, in the easiest direction": {"PBEsol": 0.189, "r²SCAN+rVV10": 0.118, "RPBE": 0.155}, "adsorption energy": {"PBEsol": -5.604, "r²SCAN+rVV10": -4.484, "RPBE": -4.387}}, "agreement_between_methods": ["The barrier for hopping spans 0.071 eV among these 3 methods, or 46% of their mean size.", "The adsorption energy spans 1.217 eV among these 3 methods, or 25% of their mean size.", "They agree on the sign of each energy that more than one of them gives."], "rates_per_second": {"about": "At 25, 100, 250 and 400 °C, for crossing one copy of that saddle from the site that its barrier counts from, by transition-state theory with no tunnelling or recrossing. Every method takes PBEsol's prefactors, which treat the adatom alone, on a held slab, as a quantum harmonic oscillator. The prefactors haven't been checked against measurements, and an error of 0.1 eV in a barrier changes a rate 49-fold at 25 °C and 5.6-fold at 400 °C.", "hopping, in the easiest direction": {"prefactor": "3.1e12, 3.1e12, 3.1e12, 3.1e12 (from vibrations of 2.9, 3.0 and 6.6 THz at the site, and 2.9 and 6.5 THz across the saddle)", "note": "The barrier is under 3 kT from 250 °C in r²SCAN+rVV10, and from 400 °C in RPBE. The motion is then no longer by separate hops, and the rate is only a scale.", "PBEsol": "2.0e9, 8.7e9, 4.7e10, 1.2e11", "r²SCAN+rVV10": "3.2e10, 7.9e10, 2.3e11, 4.0e11", "RPBE": "7.5e9, 2.5e10, 9.9e10, 2.1e11", "fastest_over_slowest": "16, 9.1, 4.8, 3.4"}}, "routes_in_PBEsol": {"barrier for hopping, in the easiest direction": "Routes of this height span the whole plane. On the corrected potential one of them has 1 move, of 2.9 Å, and advances by (1.4, 2.5) Å."}, "sites_and_saddles_in_PBEsol": {"lowest site": {"place": "an fcc hollow (above no atom of the second layer)", "nearest_neighbours_A": "2 Ti at 2.35, 1 Ti at 2.36", "height_over_the_clean_slab's_outermost_atom_A": 1.6, "most_displaced_atom_of_the_slab": "Ti, by 0.10 Å", "adatom's_Hirshfeld_moment_muB_along_the_top_layer's": 0.01, "change_in_the_work_function_eV": -0.06, "atoms_around_the_adatom_A": "Ni 0.00 0.00 0.00; Ti -1.44 0.84 -1.66; Ti 0.01 -1.67 -1.66; Ti 1.45 0.84 -1.66; Ti -2.84 -1.64 -1.53; Ti 0.01 3.29 -1.53; Ti 2.86 -1.64 -1.53; Ti -1.46 -0.85 -3.80; Ti 0.01 1.70 -3.80; Ti 1.48 -0.85 -3.80"}, "saddle of the hop": {"energy_over_the_lowest_site_eV": 0.189, "place": "0.2 Å from an hcp hollow (above an atom of the second layer)", "nearest_neighbours_A": "1 Ti at 2.31, 2 Ti at 2.40", "height_over_the_clean_slab's_outermost_atom_A": 1.64, "most_displaced_atom_of_the_slab": "Ti, by 0.12 Å", "adatom's_Hirshfeld_moment_muB_along_the_top_layer's": 0.01, "change_in_the_work_function_eV": -0.05, "adatom's_rough_share_of_the_motion_along_the_path": 0.7, "atoms_around_the_adatom_A": "Ni 0.00 0.00 0.00; Ti 1.28 -0.75 -1.76; Ti -0.19 1.73 -1.65; Ti -1.60 -0.70 -1.65; Ti 2.70 1.76 -1.54; Ti -0.17 -3.23 -1.54; Ti -0.21 0.12 -3.88; Ti -3.10 1.79 -1.61"}}, "clean_surface": {"work_function_eV": {"PBEsol": 4.47, "r²SCAN+rVV10": 4.04, "RPBE": 4.0}, "top_layer's_d_band_centre_from_the_Fermi_level_eV": {"PBEsol": {"Ti": 1.05}}, "largest_Hirshfeld_moment_of_an_atom_muB": {"PBEsol": 0.77, "r²SCAN+rVV10": 1.68, "RPBE": 1.19}}, "free_atom": {"moment_muB": {"PBEsol": 2.0, "r²SCAN+rVV10": 2.0, "RPBE": 2.0}}, "notes_on_the_results": {"doubts": ["For the lowest site, saddle of the hop and clean slab, the program warned in PBEsol that it couldn't confirm the electronic state as the lowest."]}, "run_times": ["r²SCAN+rVV10 relaxation of a bulk metal in the DFT code (2 atoms): 12 s on 8 vCPUs (AMD EPYC).", "r²SCAN+rVV10 relaxation of a clean slab (64 atoms): 1,138 s on 16 vCPUs (AMD EPYC).", "PBEsol relaxation of a bulk metal in the DFT code (2 atoms): 9 s on 8 vCPUs (AMD EPYC).", "PBEsol relaxation of a clean slab, 2 runs (64 atoms): 132 to 874 s each on 16 vCPUs (AMD EPYC).", "search for sites and paths on the learned potential PET-OMat-S v1.0.0 (65 atoms): 190 s on 8 vCPUs (Intel Xeon).", "PBEsol single points that steer the search in the DFT code, 2 runs (65 atoms): 404 to 464 s each on 16 vCPUs (Intel Xeon).", "search for sites and paths on the learned potential PET-OMAD-S v1.0.0, corrected to the DFT points so far, 2 runs (65 atoms): 98 to 113 s each on 8 vCPUs (AMD EPYC, Intel Xeon).", "PBEsol points that settle a minimum, and its search for lower states, in the DFT code (65 atoms): 1,670 s on 16 vCPUs (Intel Xeon).", "PBEsol points that settle a saddle, and its search for lower states, in the DFT code (65 atoms): 3,949 s on 16 vCPUs (Intel Xeon).", "PBEsol single point of a clean slab, with the search for lower states, in the DFT code (64 atoms): 888 s on 16 vCPUs (AMD EPYC).", "PBEsol states of a free atom in the DFT code (1 atoms): 58 s on 8 vCPUs (AMD EPYC).", "PBEsol single points for the adatom's vibrations in the DFT code, 2 runs (65 atoms): 440 to 786 s each on 16 vCPUs (AMD EPYC 9755, Intel Xeon).", "r²SCAN+rVV10 single point of a clean slab, with the search for lower states, in the DFT code (64 atoms): 894 s on 16 vCPUs (Intel Xeon).", "r²SCAN+rVV10 states of a free atom in the DFT code (1 atoms): 150 s on 8 vCPUs (AMD EPYC).", "r²SCAN+rVV10 points that settle a minimum, and its search for lower states, in the DFT code (65 atoms): 1,013 s on 16 vCPUs (AMD EPYC).", "r²SCAN+rVV10 points that settle a saddle, and its search for lower states, in the DFT code (65 atoms): 2,301 s on 16 vCPUs (AMD EPYC).", "RPBE relaxation of a bulk metal in the DFT code (2 atoms): 9 s on 8 vCPUs (AMD EPYC).", "RPBE relaxation of a clean slab, 2 runs (64 atoms): 93 to 278 s each on 16 vCPUs (AMD EPYC).", "RPBE single point of a clean slab, with the search for lower states, in the DFT code (64 atoms): 273 s on 16 vCPUs (AMD EPYC).", "RPBE states of a free atom in the DFT code (1 atoms): 18 s on 8 vCPUs (AMD EPYC).", "RPBE points that settle a minimum, and its search for lower states, in the DFT code (65 atoms): 522 s on 16 vCPUs (Intel Xeon).", "RPBE points that settle a saddle, and its search for lower states, in the DFT code (65 atoms): 662 s on 16 vCPUs (Intel Xeon)."]}